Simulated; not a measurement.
{"series": "Mo(CO)6* → Mo(CO)5* + CO*, on the clean faces of conductors", "what_changes": "the face", "about": "These values are gathered from the members' own records, and the series may have further members that aren't given here. A pair of members is compared in the methods that have both. The methods disagree on it if two put it in opposite orders, each by more than any stated margin, and it's otherwise too close to tell if one is within that margin. Signs are counted likewise. A percentage is null where the mean size is within the margin. Agreement between methods doesn't show that they're right.", "quantities": [{"quantity": "the reaction's energy, in eV", "methods_and_checks": ["Plane-wave PAW DFT. rev-vdW-DF2 made the structures and vibrations, from starts that learned potentials proposed, and r²SCAN+rVV10, optB88-vdW and RPBE are single points on those structures. optB88-vdW is close kin to rev-vdW-DF2, so their agreement shows little, and RPBE has no dispersion, so it binds large fragments too weakly. A star marks what is adsorbed. Each fragment is alone in its cell on a clean face, where a film that grows is crowded and rough. Energies are electronic, with no zero-point energy unless they say so. Against 9 binding energies of H, O and small molecules on Ru, Rh and Ir, derived from measurements, the mean absolute error was 0.33 eV (29% of the mean size) in rev-vdW-DF2, 0.49 (43%) in r²SCAN+rVV10, 0.33 (29%) in optB88-vdW and 0.29 (25%) in RPBE. In rev-vdW-DF2, all of them were too strong. RPBE's error is mostly that of NH₃ and two alkanes, which it binds too weakly or not at all. In rev-vdW-DF2, 7 differences between them of over 0.2 eV (0.61 on average) were 25% off, and 100% had the right sign. So rev-vdW-DF2 missed our pass mark (0.2 eV and 25%, with differences under 50% off and 85% right in sign). Trends between faces are barely tested. No measured case had a halogen, a precursor or a large ligand, or was on Mo or a compound. In all 26 whole reactions that were checked against tabulated enthalpies (of metal halides, carbonyls and RuO₄), all four methods put the way from the gaseous precursor to the film too far uphill, by a mean 1.6 to 1.9 eV a molecule (47% to 57% of the mean size). Their spread doesn't show this error, and how it's shared among the steps is unknown."], "members": [{"member": "Mo(110)", "rev-vdW-DF2": -1.43, "r²SCAN+rVV10": -1.57, "optB88-vdW": -1.34, "RPBE": -1.26}, {"member": "Mo(111)", "rev-vdW-DF2": -1.07, "r²SCAN+rVV10": -1.22, "optB88-vdW": -0.95, "RPBE": -0.67}, {"member": "Mo(321)", "rev-vdW-DF2": -1.11, "r²SCAN+rVV10": -1.24, "optB88-vdW": -0.99, "RPBE": -0.91}, {"member": "Mo₃Si(110)", "note": "Mo(CO)6* is taken as it lands from the gas, with no full bond from its Mo to the slab. A form with one may be much lower, and may be the one in which it lands on another face. ", "rev-vdW-DF2": -2.21, "r²SCAN+rVV10": -2.17, "optB88-vdW": -1.93, "RPBE": -1.06}, {"member": "Mo₅Si₃(110)", "note": "Mo(CO)6* is taken as it lands from the gas, with no full bond from its Mo to the slab. A form with one may be much lower, and may be the one in which it lands on another face. Mo(CO)5* has a ligand that touches its Mo only by another atom than the usual C, which is 2.81 Å away.", "rev-vdW-DF2": -2.32, "r²SCAN+rVV10": -2.53, "optB88-vdW": -2.14, "RPBE": -1.25}, {"member": "hexagonal MoSi₂(10-11)", "note": "Mo(CO)6* is taken as it lands from the gas, with no full bond from its Mo to the slab. A form with one may be much lower, and may be the one in which it lands on another face. Mo(CO)5* moves an atom of the slab by 1.01 Å, so it doesn't simply lie on the face as that was cut.", "rev-vdW-DF2": -1.7, "r²SCAN+rVV10": -1.99, "optB88-vdW": -1.41, "RPBE": 0.26}, {"member": "tetragonal MoSi₂(110)", "note": "Mo(CO)6* is taken as it lands from the gas, with no full bond from its Mo to the slab. A form with one may be much lower, and may be the one in which it lands on another face. Mo(CO)5* has a pose 0.54 eV lower in rev-vdW-DF2 that counts as broken, though its Mo–C distance is only 2.95 Å, so its energy depends on where a bond is taken to end.", "rev-vdW-DF2": -2.52, "r²SCAN+rVV10": -2.63, "optB88-vdW": -2.34, "RPBE": -2.19}, {"member": "tetragonal MoSi₂(112)", "rev-vdW-DF2": -0.49, "r²SCAN+rVV10": -0.49, "optB88-vdW": -0.44, "RPBE": -0.6}, {"member": "β-Mo₂N(001)", "rev-vdW-DF2": -1.55, "r²SCAN+rVV10": -1.59, "optB88-vdW": -1.38, "RPBE": -1.34}]}, {"quantity": "the barrier, as the rise from the reactants to the highest of them, the top and the products, in eV"}]}